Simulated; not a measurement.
{"formula": "Ba6Pt2AuN", "space_group": "R3", "property": "plasma frequency and Fermi velocity", "method": {"name": "r²SCAN", "program": "The DFT code and BoltzTraP2 26.3.1", "known_error": "In our tests on 28 metals, its plasma frequencies missed the measured ones by 13% in the median and were mostly too high, most of all in the magnets Fe and FeSn, at 1.7 and 2.6 times the measured."}, "notes": ["BoltzTraP2 interpolated the bands from 114 irreducible k-points. The sums over the Fermi surface are at 300 K, without spin–orbit coupling. The plasma frequency is Drude's, unscreened. All electrons are taken to have one mean free path λ, which isn't calculated. Correlations that make electrons heavier are left out.", "These are the figures of the magnetic order that is given, and can change much with that order."], "caution": "The crystal's structure or ground state is in some doubt; see the notes after the results.", "values": {"plasma_frequency_eV": 1.19, "rms_fermi_velocity_1e5_m_per_s": 2.3, "resistivity_times_mean_free_path_1e-16_ohm_m2": 86.5, "lowest_plasma_frequency_eV": 1.07, "highest_plasma_frequency_eV": 1.4, "resistivity_times_mean_free_path_along_best_axis_1e-16_ohm_m2": 68.9, "resistivity_times_mean_free_path_along_worst_axis_1e-16_ohm_m2": 99.1, "spin_polarisation_of_current_percent": 7}, "structure": {"cell": {"a": 7.645, "c": 21.763}, "sites": [["Ba", "9b", 0.0068, 0.3059, 0], ["Ba", "9b", 0.0098, 0.7175, 0.8466], ["Pt", "3a", 0, 0, 0.256], ["Pt", "3a", 0, 0, 0.7414], ["Au", "3a", 0, 0, 0.4294], ["N", "3a", 0, 0, 0.9281]], "relaxed_in": "r²SCAN", "starting_structure": "a calculated one from the Alexandria database"}, "ground_state": {"method": "r²SCAN", "program": "dft", "energy_above_hull_meV_per_atom": null, "magnetic_order": "ferrimagnetic", "kind_of_order_is_decided_in_this_method": false}, "notes_on_the_results": {"notes": ["The plasma frequency is 1.07 eV in the ab plane and 1.40 along c, with a root mean square of 1.19.", "The resistivity times λ is 99.1 × 10⁻¹⁶ Ω m² in the ab plane and 68.9 along c, with a harmonic mean of 86.5.", "The mean plasma frequency is 0.87 eV for the majority spin and 0.81 eV for the minority spin, which add in squares. In these sums the two spins have 0.13 and 0.24 states per eV and atom, with root-mean-square velocities of 2.81 and 1.96 × 10⁵ m/s. With one relaxation time, the current's spin polarisation is 7%, in favour of the majority spin.", "The remaining notes are on the crystal's structure and ground state.", "The magnetic order is undecided, since the lowest states are too close to rank with confidence. The spin density's absolute value adds up to 0.64 μB per formula unit, and the moments within atomic spheres, without their signs, to 0.06. Before it's relaxed, this state lies 1.4 meV per atom below the one without spin, and 1.5 on a finer k-mesh. DFT often gives a metal weak moments that the real one lacks, so this one's may not be real.", "The lowest antiferromagnetic state lies 0.6 meV per atom above this one, with the full k-points and before either is relaxed.", "A further run with spin–orbit coupling ended with markedly other moments than the ground state's, which may or may not be the coupling's doing.", "The energy above the hull has no value, since the competing phases weren't searched for spins that no one atom holds, which could lower them too. The crystal's state without spin lies at least 78 meV per atom above the hull, by our list of measured and predicted phases in the same method, and perhaps much more."]}, "run_times": {"this_property": ["r²SCAN single point with band energies, 2 runs (10 atoms, 400 k-points, spin-polarised): 5.8 min (bands at 40 k-points) and 17 min (bands at 114 k-points) on 4 vCPUs (Intel Xeon).", "r²SCAN single point with band energies (10 atoms, 400 k-points, bands at 320 k-points, spin-polarised): 2.5 min on 16 vCPUs (Intel Xeon).", "BoltzTraP2, band interpolation and Boltzmann transport, 2 runs (10 atoms, 8 bands): 5 s (40 irreducible k-points) and 6 s (114 irreducible k-points) on 4 vCPUs (AMD EPYC).", "Together these used 2.2 vCPU-hours."]}}